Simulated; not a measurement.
{"property": "core-level binding energies and their shifts (XPS)", "surface": "hydroxylated anatase TiO₂(001), with 4.7 terminal OH per nm²", "species": "What this step leaves on the surface.", "step": "Co-reactant's ligand exchange, on hydroxylated anatase TiO₂(001), with 4.7 terminal OH per nm²: first Ti(OMe)₄ monomer binds at O–H and loses OMe as MeOH; and in this step H₂O replaces the grafted group's OMe with OH, releasing MeOH", "equation": "O–Ti(OMe)₃* + H₂O → O–Ti(OH)(OMe)₂* + MeOH", "notation": "A star marks what is bound to the surface. The atoms before a grafted atom count the surface's hydrogens that its ligands have taken, and it may be bonded to more. OMe is methoxo.", "molecules": ["Ti(OMe)₄, tetramethoxotitanium", "H₂O, water", "MeOH, methanol"], "structure_from": "r²SCAN+rVV10 in our DFT code relaxed it, after a search with a learned potential. In that functional the step's energy is +0.15 eV, where a negative one is downhill. That doesn't show that the step occurs, and the product may have lower forms.", "series": ["Core levels after a step on several surfaces: first Ti(OMe)₄ monomer binds at X–H and loses OMe as MeOH; and in this step H₂O replaces the grafted group's OMe with OH, releasing MeOH, changing the surface", "Core levels after a step on hydroxylated anatase TiO₂(001), with 4.7 terminal OH per nm²: first TiL₄ binds at O–H and loses L as HL; and in this step H₂O replaces the grafted group's L with OH, releasing HL, changing the ligand L", "Core levels after a step on hydroxylated anatase TiO₂(001), with 4.7 terminal OH per nm²: first a precursor of Ti binds at O–H and loses OMe as MeOH; and in this step H₂O replaces the grafted group's OMe with OH, releasing MeOH, changing the rest of the precursor"], "slab": "The slab was cut from the bulk crystal, with 4 trilayers, of which the lowest 2 are held. Split water has opened every third row of its Ti–O–Ti bridges, at places that were sought with the learned potential PET-MAD and ranked in r²SCAN+rVV10. Its back has the same ending, which is held too. Here its cell has 81 O, 37 Ti, 18 H and 2 C in all, on 1.28 nm², which makes 0.78 of the added species per nm². The spacing of the opened rows is this cell's, and the slab leaves out the real clean face's reconstruction. One OH in six gives no hydrogen bond.", "definition": "A binding energy is the energy that takes one electron out of that atom's core shell, with the other electrons relaxed and the nuclei held, as in the main line of an X-ray photoelectron spectrum (XPS). It counts from the clean face's vacuum level, with the substrate's own lines held where they are on the clean face, as spectra are aligned in practice. A measured spectrum counts from the sample's Fermi level, and so lies several eV lower, so it's the distances between the lines here, the substrate's included, that compare with one. A shift is this line less the other, so that a positive one is a higher binding energy. Its initial-state part is the change in the depth of the shell's Kohn–Sham level without a hole, and its final-state part is the rest, which is negative where the hole is better screened. Satellites, multiplets and vibrations are left out.", "method": "Plane-wave PAW DFT in VASP 6.6.1, in r²SCAN, HSE06 and PBEsol, all on that one structure, with a cutoff of 450 eV, real-space projectors, Gaussian smearing of 0.05 eV, a shifted 2×2 mesh, and the Coulomb kernel cut off across the vacuum. The PAW files are O, Ti_sv, H and C. Each energy is the difference of two self-consistent total energies, with and without the hole (ΔSCF). The hole is spherical and has no spin, and the rest of the core is frozen. The runs have no spin. The electron leaves the slab. Our own classical correction turns the thin slab, with a hole in every cell, into a thick solid with one hole. It treats the hole as a charge in a layered dielectric (after Komsa and Pasquarello, Phys. Rev. Lett. 110, 095505, 2013), whose permittivity is the slab's own answer to a field in r²SCAN. With a hole the bands' fillings are held, with few or no empty bands, so VASP's warnings of too few bands and of their order are expected. The energy is minimised until a step gains under 3 meV, or for at most 16 steps (twice, if those still gain over 30), in PBEsol from the ground state's orbitals, and then in each other functional from the last one's. That aims at the state which grows out of the ground state, though where the hole pulls an empty level down, electrons can drift into it. HSE06 took one point of that mesh, plus r²SCAN's change from there to the whole mesh. Charges are Bader's, from critic2, and count the hole's own. They're only a rough guide to a shift, since a hole makes its atom's basin swell, and the border between two atoms of one element moves easily. So a species' gain of Bader electrons overstates what the hole draws from the slab, most of all where its atom is bonded to the surface. A bond here is a distance within about 0.4 Å of the sum of two covalent radii.", "scale": "The calculation gives only differences, so each functional is made to match one measured line of each element, which no shift depends on: Ti 2p3/2 at 453.8 eV from the Fermi level in titanium (as given by the X-Ray Data Booklet), with HSE06 made to match r²SCAN on TiCl4 gas instead; O 1s at 539.9 eV in H2O gas (as given by Ozaki et al., 2016); C 1s at 290.84 eV in CH4 gas (as given by Wang and Chong, 2025). ", "known_errors": "Our lab check was on OH, water and small molecules on oxides, half of them on TiO₂. r²SCAN missed 14 measured shifts between two lines of one element in one sample by 0.30 eV on average, or 11% of their mean size (HSE06 by 0.31 eV and PBEsol by 0.29 eV), and by 1.1 at most, and had the right sign in 14 of the 14 of 0.2 eV or more. It missed 4 distances between lines of unlike elements by 0.34 eV on average, or 0.16% (HSE06 by 0.26 eV and PBEsol by 0.53 eV), and by 0.5 at most. That met our own marks. It had no case like this one, with such a species on this sort of substrate, so these values' errors may be larger. A transition metal's own line in a compound is less sure: r²SCAN missed 6 measured shifts of Ti, Cr, Fe and Co between gases by 0.45 eV on average, or 18% (HSE06 by 0.30 eV). The scale of Ti is set in a metallic crystal, and carries over to other materials less well. On such scales r²SCAN's binding energies of gases were off from measurements by -0.1 to +0.1 eV for Sn, -1.2 to -0.3 eV for Ti, -1.1 to -0.3 eV for Cr, +0.3 to +0.4 eV for Fe and +0.2 to +0.9 eV for Co (at most 0.3%), and no other element was tested. A distance between such a line and another element's has that error too, and shifts between like compounds should be surer. On the molecules by which we chose the PAW files, r²SCAN's shifts differed on average from those of all-electron PySCF, whose whole core relaxes, by 0.09 eV for Ti (3%; 3 molecules; 0.10 eV in the final-state part alone), 0.03 eV for O (2%; 8 molecules; 0.05 eV in the final-state part alone) and 0.05 eV for C (1%; 10 molecules; 0.03 eV in the final-state part alone). In tests on a few insulators and semiconductors, a line moved by 0.03 eV on average and 0.16 at most with the holes twice as far apart, at the same coverage (21 holes, in PBEsol); by 0.03 eV on average and 0.10 at most with a thicker slab (9 holes, in PBEsol); by 0.01 eV on average and 0.08 at most with a finer k-mesh (15 holes, in PBEsol); by 0.03 eV on average and 0.13 at most with a cutoff of 600 eV and exact projectors (9 holes, in r²SCAN). Between our thin slabs of one compound, the distance of the substrate's own lines from each other varies by up to about 0.4 eV (0.7 in SrTiO₃). No shift of a surface species from a free molecule was checked against measurements, and such a one also has the error of the face's vacuum level. The lines are for this coverage, and include the field of the species in the other cells. In three PBEsol tests outside metals, a quarter of the coverage moved a line by 0.14 to 0.37 eV, or 14 to 27% of the species' change to the vacuum level. A line also depends on its structure: bonds 0.02 Å shorter moved one molecule's Hf 4f by 0.22 eV.", "substrate": {"about": "Its own lines are of a hole on one atom near the clean slab's middle, which is only 5 Å under its outermost atoms, moved by their initial-state shifts to the mean of that element's atoms there.", "binding_energy_eV": {"Ti 2p3/2": {"r²SCAN": 463.5, "HSE06": 463.84, "PBEsol": 463.03}, "O 1s": {"r²SCAN": 535.65, "HSE06": 535.76, "PBEsol": 535.69}}, "standard_deviation_of_those_atoms'_levels_in_r²SCAN_eV": {"Ti": 0.06, "O": 0.12}, "electronic_permittivity_in_the_slab's_middle_in_r²SCAN": 5.7, "change_of_the_vacuum_level_from_the_clean_face's_in_r²SCAN_eV": -0.64}, "lines": [{"line": "Ti 2p3/2", "atom": "Ti1", "which_is": "Ti in C2H7O3Ti, bonded to 3 O, and to 2 O of the surface", "atoms_like_it_with_itself": 1, "bond_lengths_ang": {"O": [1.79, 1.84, 1.96], "surface O": [1.87, 1.99]}, "height_over_the_clean_face's_outermost_heavy_atom_ang": 0.8, "binding_energy_eV": {"r²SCAN": 463.09, "HSE06": 463.3, "PBEsol": 462.69}, "shifts": [{"from": "the substrate's own line", "eV": {"r²SCAN": -0.41, "HSE06": -0.54, "PBEsol": -0.35}, "initial-state_part_in_r²SCAN_eV": -1.0, "final-state_part_in_r²SCAN_eV": 0.59}, {"from": "free Ti(OMe)4's Ti bonded to 4 O", "eV": {"r²SCAN": 0.44, "HSE06": 0.48, "PBEsol": 0.37}, "initial-state_part_in_r²SCAN_eV": 1.65, "final-state_part_in_r²SCAN_eV": -1.21}], "in_r²SCAN": {"bader_charge_without_and_with_the_hole_e": [2.28, 2.08], "species'_gain_of_bader_electrons_with_the_hole": 0.52, "correction_for_the_hole's_images_already_included_eV": 2.71}}, {"line": "O 1s", "atom": "O2", "which_is": "O in C2H7O3Ti, bonded to C and Ti, and to Ti of the surface", "atoms_like_it_with_itself": 1, "bond_lengths_ang": {"C": [1.42], "Ti": [1.96], "surface Ti": [2.0]}, "height_over_the_clean_face's_outermost_heavy_atom_ang": 0.5, "binding_energy_eV": {"r²SCAN": 537.24, "HSE06": 537.32, "PBEsol": 537.28}, "shifts": [{"from": "the substrate's own line", "eV": {"r²SCAN": 1.59, "HSE06": 1.56, "PBEsol": 1.59}, "initial-state_part_in_r²SCAN_eV": 0.53, "final-state_part_in_r²SCAN_eV": 1.06}, {"from": "free Ti(OMe)4's O bonded to C and Ti", "eV": {"r²SCAN": 0.34, "HSE06": 0.41, "PBEsol": 0.28}, "initial-state_part_in_r²SCAN_eV": 1.69, "final-state_part_in_r²SCAN_eV": -1.35}], "in_r²SCAN": {"bader_charge_without_and_with_the_hole_e": [-1.19, -0.73], "species'_gain_of_bader_electrons_with_the_hole": 0.28, "correction_for_the_hole's_images_already_included_eV": 2.66}}, {"line": "C 1s", "atom": "C3", "which_is": "C in C2H7O3Ti, bonded to 3 H and O", "atoms_like_it_with_itself": 2, "bond_lengths_ang": {"H": [1.09, 1.09, 1.09], "O": [1.41]}, "height_over_the_clean_face's_outermost_heavy_atom_ang": 2.7, "binding_energy_eV": {"r²SCAN": 291.6, "HSE06": 291.66, "PBEsol": 291.53}, "shifts": [{"from": "free Ti(OMe)4's C bonded to 3 H and O", "eV": {"r²SCAN": -0.35, "HSE06": -0.34, "PBEsol": -0.37}, "initial-state_part_in_r²SCAN_eV": 0.73, "final-state_part_in_r²SCAN_eV": -1.08}], "in_r²SCAN": {"bader_charge_without_and_with_the_hole_e": [0.5, -0.54], "species'_gain_of_bader_electrons_with_the_hole": 0.19, "range_of_the_like_atoms'_initial-state_shifts_from_this_one_eV": [0.0, 0.32], "correction_for_the_hole's_images_already_included_eV": 2.98}}, {"line": "O 1s", "atom": "O4", "which_is": "O in C2H7O3Ti, bonded to H and Ti", "atoms_like_it_with_itself": 1, "bond_lengths_ang": {"H": [0.97], "Ti": [1.84]}, "hydrogen_bonds": ["accepted from O, 1.83 Å from the H", "donated to O, 1.98 Å from the H"], "height_over_the_clean_face's_outermost_heavy_atom_ang": 1.4, "binding_energy_eV": {"r²SCAN": 536.72, "HSE06": 536.76, "PBEsol": 536.7}, "shifts": [{"from": "the substrate's own line", "eV": {"r²SCAN": 1.07, "HSE06": 1.0, "PBEsol": 1.01}, "initial-state_part_in_r²SCAN_eV": -0.26, "final-state_part_in_r²SCAN_eV": 1.33}, {"from": "free H2O's O bonded to 2 H", "eV": {"r²SCAN": -3.18, "HSE06": -3.14, "PBEsol": -3.2}, "initial-state_part_in_r²SCAN_eV": 0.43, "final-state_part_in_r²SCAN_eV": -3.61}], "in_r²SCAN": {"bader_charge_without_and_with_the_hole_e": [-1.22, -0.83], "species'_gain_of_bader_electrons_with_the_hole": 0.26, "correction_for_the_hole's_images_already_included_eV": 2.72}}, {"line": "O 1s", "atom": "O5", "which_is": "O in C2H7O3Ti, bonded to C and Ti", "atoms_like_it_with_itself": 1, "bond_lengths_ang": {"C": [1.41], "Ti": [1.79]}, "height_over_the_clean_face's_outermost_heavy_atom_ang": 2.2, "binding_energy_eV": {"r²SCAN": 536.8, "HSE06": 536.82, "PBEsol": 536.89}, "shifts": [{"from": "the substrate's own line", "eV": {"r²SCAN": 1.15, "HSE06": 1.06, "PBEsol": 1.2}, "initial-state_part_in_r²SCAN_eV": -0.01, "final-state_part_in_r²SCAN_eV": 1.16}, {"from": "free Ti(OMe)4's O bonded to C and Ti", "eV": {"r²SCAN": -0.1, "HSE06": -0.09, "PBEsol": -0.11}, "initial-state_part_in_r²SCAN_eV": 1.15, "final-state_part_in_r²SCAN_eV": -1.25}], "in_r²SCAN": {"bader_charge_without_and_with_the_hole_e": [-1.12, -0.68], "species'_gain_of_bader_electrons_with_the_hole": 0.27, "correction_for_the_hole's_images_already_included_eV": 2.85}}, {"line": "O 1s", "atom": "O6", "which_is": "surface O bonded to H and Ti, and to Ti of the species", "atoms_like_it_with_itself": 1, "bond_lengths_ang": {"H": [0.96], "Ti": [1.97], "species Ti": [1.99]}, "height_over_the_clean_face's_outermost_heavy_atom_ang": 0.4, "binding_energy_eV": {"r²SCAN": 537.64, "HSE06": 537.74, "PBEsol": 537.58}, "shifts": [{"from": "the substrate's own line", "eV": {"r²SCAN": 1.99, "HSE06": 1.99, "PBEsol": 1.89}, "initial-state_part_in_r²SCAN_eV": 0.52, "final-state_part_in_r²SCAN_eV": 1.47}], "in_r²SCAN": {"bader_charge_without_and_with_the_hole_e": [-1.26, -0.78], "correction_for_the_hole's_images_already_included_eV": 2.61}}, {"line": "Ti 2p3/2", "atom": "Ti7", "which_is": "surface Ti bonded to 5 O, and to O of the species", "atoms_like_it_with_itself": 1, "bond_lengths_ang": {"O": [1.9, 1.93, 1.96, 1.98, 2.03], "species O": [2.0]}, "height_over_the_clean_face's_outermost_heavy_atom_ang": -1.5, "binding_energy_eV": {"r²SCAN": 463.42, "HSE06": 463.76, "PBEsol": 462.96}, "shifts": [{"from": "the substrate's own line", "eV": {"r²SCAN": -0.08, "HSE06": -0.08, "PBEsol": -0.07}, "initial-state_part_in_r²SCAN_eV": -0.1, "final-state_part_in_r²SCAN_eV": 0.02}], "in_r²SCAN": {"bader_charge_without_and_with_the_hole_e": [2.34, 2.12], "correction_for_the_hole's_images_already_included_eV": 2.43}}, {"line": "O 1s", "atom": "O8", "which_is": "surface O bonded to 2 Ti, and to Ti of the species", "atoms_like_it_with_itself": 1, "bond_lengths_ang": {"Ti": [1.98, 2.34], "species Ti": [1.87]}, "height_over_the_clean_face's_outermost_heavy_atom_ang": -1.0, "binding_energy_eV": {"r²SCAN": 535.29, "HSE06": 535.36, "PBEsol": 535.35}, "shifts": [{"from": "the substrate's own line", "eV": {"r²SCAN": -0.36, "HSE06": -0.39, "PBEsol": -0.34}, "initial-state_part_in_r²SCAN_eV": -0.55, "final-state_part_in_r²SCAN_eV": 0.19}], "in_r²SCAN": {"bader_charge_without_and_with_the_hole_e": [-1.18, -0.76], "correction_for_the_hole's_images_already_included_eV": 2.53}}, {"line": "Ti 2p3/2", "atom": "Ti9", "which_is": "surface Ti bonded to 6 O", "atoms_like_it_with_itself": 1, "bond_lengths_ang": {"O": [1.77, 1.96, 1.97, 1.97, 2.02, 2.34]}, "height_over_the_clean_face's_outermost_heavy_atom_ang": -1.5, "binding_energy_eV": {"r²SCAN": 463.52, "HSE06": 463.83, "PBEsol": 463.06}, "shifts": [{"from": "the substrate's own line", "eV": {"r²SCAN": 0.02, "HSE06": -0.01, "PBEsol": 0.02}, "initial-state_part_in_r²SCAN_eV": -0.16, "final-state_part_in_r²SCAN_eV": 0.18}], "in_r²SCAN": {"bader_charge_without_and_with_the_hole_e": [2.32, 2.12], "correction_for_the_hole's_images_already_included_eV": 2.39}}], "agreement_of_the_functionals": {"shifts_whose_sign_they_agree_on": 10, "shifts_whose_sign_they_disagree_on": 0, "other_shifts_within_0.1_eV_of_zero_in_one_or_more": 3, "their_mean_span": "0.07 eV, or 9% of the shifts' mean size"}, "clean_face's_top_atoms'_binding_energies_in_r²SCAN_eV": ["O bonded to H and Ti, 0.1 Å deep: 536.17", "O bonded to H and Ti, 0.1 Å deep: 536.97", "Ti bonded to 5 O, 1.7 Å deep: 463.21", "O bonded to 2 Ti, 0.9 Å deep: 535.73", "O bonded to 3 Ti, 1.9 Å deep: 535.79", "O bonded to 3 Ti, 3.5 Å deep: 535.63"], "structure": {"about": "In Å, with z along the outward normal. The atoms with lines are numbered, and the rest of the species and the slab's nearest atoms follow.", "cell_ang": [[11.325, 0.0, 0.0], [0.0, 11.325, 0.0], [0.0, 0.0, 25.0]], "atoms": ["Ti1 0.00 0.00 0.00", "O2 -0.05 1.93 -0.33", "C3 -2.45 0.14 1.85", "O4 1.73 -0.10 0.61", "O5 -1.12 0.05 1.39", "O6 -0.23 -1.94 -0.38", "Ti7 -0.19 1.96 -2.32", "O8 -0.21 0.04 -1.86", "Ti9 -0.21 -2.26 -2.32", "C 0.00 2.97 0.64", "H -0.88 3.61 0.54", "H 0.90 3.57 0.48", "H 0.02 2.53 1.64", "H -2.45 0.11 2.94", "H -3.04 -0.69 1.46", "H -2.90 1.08 1.50", "H 2.32 -0.81 0.29", "H -0.30 -2.68 0.23", "O -0.22 -3.99 -1.97", "H 2.84 1.06 -0.28", "O -0.20 3.84 -2.01", "O -2.07 1.98 -2.79", "O 1.71 1.96 -2.78", "O 1.69 -2.07 -2.76", "O -2.12 -2.04 -2.75", "O 3.81 -1.36 -0.89", "O -0.21 -2.01 -4.32", "O -0.19 1.78 -4.34", "H 3.89 -0.36 -0.94", "O 7.41 1.23 -0.87", "O 3.61 1.20 -0.87", "H 7.33 0.23 -0.83", "O 7.05 -1.33 -0.90", "H 6.13 -1.38 -0.60", "Ti -2.08 1.78 -4.73", "Ti 1.69 1.78 -4.74", "Ti 1.68 -1.96 -4.74", "Ti -2.08 -1.95 -4.76", "Ti 3.58 -2.40 -2.35", "O 3.54 3.95 -1.75", "Ti -0.20 -5.80 -2.59"]}, "run_times": ["the ground state of a slab in VASP, in PBEsol and then r²SCAN, with its answer to a field (138 atoms): 1,751 s on 16 vCPUs (AMD EPYC).", "the ground state of a slab in VASP, in PBEsol and then r²SCAN and then HSE06 (138 atoms): 5,447 s on 16 vCPUs (AMD EPYC).", "a core hole of a slab in VASP, in PBEsol and then r²SCAN, 9 runs (138 atoms): 682 to 1,175 s each on 16 vCPUs (AMD EPYC, Intel Xeon).", "a core hole of a slab in VASP, in PBEsol and then r²SCAN and then HSE06, 9 runs (138 atoms): 2,233 to 5,321 s each on 16 vCPUs (AMD EPYC, Intel Xeon)."]}